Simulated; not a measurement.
{"property": "binding of a point defect to a dislocation", "host": "InP", "host_structure": "zinc-blende", "dislocation": "30° Shockley partial", "burgers_vector": "1/6⟨112⟩, 2.41 Å long", "line": "⟨110⟩", "glide_plane": "{111}", "core": "In core", "form": "glide set, with its core atoms paired along the line", "defect": "interstitial Cu", "series": ["Interstitials at the 30° Shockley partial (In core) in InP, by defect", "Interstitial Cu at the dislocations of InP, by dislocation"], "definition": "The defect's energy in the perfect crystal less that at its best place found at the core, each over the same cell without it, so that a positive value means attraction. The defect is defined by the atoms added and removed, and may take any shape. The main value has the Fermi level 65% of the way up each method's own gap, which is about as near to the middle as the clean cores stay neutral in HSE06, and on each side the charge that HSE06 makes stable there, among those found. The cores' own bands keep their filling.", "cell": "A periodic cell of 576 atoms, 16.7 Å long along the line, has two straight dislocations of opposite sign, joined by a ribbon of intrinsic stacking fault. Each lies 20 Å from the nearest other, and the cell was strained to cancel its mean stress, except along the line. The two cores are chemically unlike, and can carry opposite charges, which shifts each one's electrostatic potential. One dislocation takes the defect.", "method": "Plane-wave PAW DFT in our DFT code, at 0 K, with no vibrations or spin–orbit coupling. Every run has a cutoff of 330 eV (the middle of its fade, and below the program's default for many elements) and Gaussian smearing of 0.01 eV. r²SCAN relaxed the structures, at its own lattice. The values in HSE06 and a dielectric-dependent r²SCAN hybrid (10.3% exact exchange, which is 1/ε∞ in r²SCAN) are single points on those. Each supercell's energy follows our DFT code's search for lower electronic states, magnetic ones included. The reference is a perfect supercell of 576 atoms with the same length along the line. Forces are under 0.02 eV/Å, at the k-point (¼, ¼, ¼). Charged cells have Kumagai and Oba's correction, with r²SCAN's static permittivity (a mean of 12.7), and the two cells are aligned by the potential at the atoms farthest from the cores. A charge counts only where our own test finds its carriers bound to the defect, and not spread through the cell or along a core. A carrier that only a hybrid's own relaxation would trap is missed.", "search": "At the core the learned potential PET-MAD made 96 relaxations, from unlike hollows and other places and from random leaps. At each charge of the main search another learned potential relaxed 76 starts. In 128 more in all, the interstitial had changed places with a near atom. DFT relaxed 20 structures: the lowest of those, and at other charges its own lowest and some with a bond opened. The perfect crystal was searched likewise, with 7 in DFT.", "known_errors": "This kind of calculation missed its small check against measurements. In Si, r²SCAN binds neutral O 44% and neutral B 90% more strongly than measured, and neutral Au 53% more weakly, though measurements average over sites. A weaker check of sites, mostly against images of nitride alloys, passed with 9 of 10: in eight cases in GaN, AlN and diamond (four from one experiment) r²SCAN puts the solute on the observed side of the core, as its size alone would, and in GaN it picks the dislocation that gathers more Al, but not the one that gathers more Mg. Binding energies in other hosts, and the charge levels, are unchecked. In 15 repeats, a cell with 1.8 times the atoms changed r²SCAN's binding by 0.025 eV (3%) on average, and by up to 0.08 eV (20%) for a charged dopant in GaAs. In 5, a longer line changed it by 0.016 eV (1%) on average. In 29 random cases, two searches from different seeds, one twice as wide and neither with exchanges of atoms, gave main values within 0.05 eV in 25. For a vacancy and an interstitial in SiC they differed by 0.6 and 0.7 eV (19 and 66%). In 6 cases the energy at some charge differed by over 0.1 eV, so the other charges and the levels are less sure. On 67 bindings in 14 semiconductors, r²SCAN in VASP differed by 0.024 eV (2%) on average, and at most by 0.18 eV (43%), for Cu in InP. That leaves out five in which VASP ended in another spin state, and those in which it gave no value. In 58 tests of r²SCAN, PBEsol and RPBE on small cells, these settings gave forces within 0.5% of those at 600 eV with the default cores.", "doubts": ["A charged defect's binding here includes the electrostatic potential of a charged line, which depends on the distance to the other core, and in a real crystal on its screening."], "charge": {"at_the_core": 1, "in_the_perfect_crystal": 1}, "binding_energy_eV": {"r²SCAN": 0.42, "HSE06": 0.41, "dielectric-dependent r²SCAN hybrid": 0.43}, "second_code": {"about": "r²SCAN single points on the same structures and k-points, in VASP at 520 eV with its own PAW files and from the same starting moments, with the charge +1 on both sides.", "binding_eV": {"our DFT code": 0.42}}, "by_charge": {"+3": {"r²SCAN at the core": "3 P + 3 In at 2.34–2.86 Å, 0.0 μB, but not stable while the clean core is neutral, so the core itself may hold these carriers", "r²SCAN in the perfect crystal": "leaves holes in a band"}, "+2": {"r²SCAN at the core": "3 P + 3 In at 2.35–2.86 Å, 1.0 μB, but not stable while the clean core is neutral, so the core itself may hold these carriers", "r²SCAN in the perfect crystal": "not calculated"}, "+1": {"r²SCAN at the core": "3 P + 3 In at 2.26–2.78 Å, 0.0 μB", "r²SCAN in the perfect crystal": "3 P + 3 In at 2.38–2.76 Å, 0.0 μB", "binding_eV": {"r²SCAN": 0.42, "HSE06": 0.41}}, "0": {"r²SCAN at the core": "leaves electrons in a band", "r²SCAN in the perfect crystal": "leaves electrons in a band"}, "−1": {"r²SCAN at the core": "leaves electrons in a band", "r²SCAN in the perfect crystal": "leaves electrons in a band"}}, "charge_levels": {"about": "Transitions between the charges that count, in eV above the perfect crystal's valence edge, so with no shallow, hydrogen-like ones. HSE06 has only the charges that r²SCAN makes stable in or near its gap, at the core or in the crystal. The core's are given only within the window in which the clean core stays neutral, as judged by the clean array's bands and by opening a bond to trap two carriers.", "r²SCAN": {"crystal's_gap": 1.03, "in_the_perfect_crystal": "none found", "window": [0.56, 1.01], "at_the_core": "none found", "binding_eV_with_the_Fermi_level_at_the_window's_ends": [0.42, 0.42]}, "HSE06": {"crystal's_gap": 1.36, "in_the_perfect_crystal": "none found", "window": [0.83, 1.33], "at_the_core": "none found", "binding_eV_with_the_Fermi_level_at_the_window's_ends": [0.41, 0.41]}}, "by_place": {"about": "r²SCAN's binding at each unlike place that it relaxed, with the charge +1 there and in the perfect crystal.", "columns": ["x from the core's middle (Å)", "y", "the clean site's volume (% over the crystal's)", "nearest atoms", "binding (eV)"], "rows": [[-1.4, 1.8, 1.2, "3 P + 3 In at 2.26–2.78 Å", 0.42], [0.0, -1.2, 3.8, "3 P + 3 In at 2.35–2.85 Å", 0.4], [-1.8, 2.0, 0.0, "3 P + 3 In at 2.31–2.80 Å", 0.3], [-4.0, -1.3, 1.6, "3 P + 2 In at 2.31–2.69 Å", 0.25], [0.0, -0.5, 4.6, "2 P + 2 In at 2.31–2.55 Å", -0.23]]}, "structures_in_r²SCAN": {"about": "Of the main states. Atoms are given in Å from the guest, with z along the line, and at the core y normal to {111}. The crystal's nearest neighbours are 2.56 Å apart. An interstitial's clean site is the six nearest atoms of the clean cell. A Löwdin charge depends on its basis, and suits only a comparison of the two places.", "clean_core": {"period_ang": 8.35, "in_8.35_ang_of_line": {"rings_of_3_4_5_or_7_atoms": {"5": 3}, "atoms_without_their_four_usual_neighbours": {"In bonded to 1 In and 3 P": 2}}, "shortest_and_longest_bonds_ang": {"In–P": [2.51, 2.65], "In–In": [2.8, 2.8]}, "least_and_greatest_bond_angle_deg": [89, 128]}, "at_the_core": {"ang_from_the_core's_middle": 2.3, "side": "the extra half-plane's (compressed)", "clean_site's_Voronoi_volume_percent_over_the_crystal's": 1.2, "electron's_potential_energy_at_the_clean_site_over_the_far_atoms'_eV": 0.29, "nearest_atoms": "3 P + 3 In at 2.26–2.78 Å", "host_atoms_that_moved_over_0.3_bonds": 0, "Lowdin_charge_e": 0.78, "moment_added_to_the_cell_muB": 0.0, "charge_correction_eV": 0.05, "atoms": ["Cu 0.00 0.00 0.00", "P -0.61 -2.07 -0.68", "P 1.48 1.47 -0.95", "P -1.97 1.29 1.26", "In 1.63 -1.07 -1.87", "In 0.36 2.42 1.22", "In -1.96 -1.32 1.45", "In -1.95 -1.25 -2.78", "P -2.03 1.31 -2.89", "In 0.30 2.33 -3.04", "P 1.50 1.48 3.24", "In -3.22 2.17 -0.81", "P -0.77 -2.14 3.52", "In 1.47 -1.00 3.85", "P 3.84 -2.15 -1.35"]}, "in_the_perfect_crystal": {"nearest_atoms": "3 P + 3 In at 2.38–2.76 Å", "host_atoms_that_moved_over_0.3_bonds": 0, "Lowdin_charge_e": 0.81, "moment_added_to_the_cell_muB": 0.0, "charge_correction_eV": 0.05, "atoms": ["Cu 0.00 0.00 0.00", "P -0.33 -2.29 -0.56", "P 2.05 1.07 -0.56", "P -1.51 1.07 1.49", "In 2.20 -1.56 -0.58", "In -1.61 -1.56 1.62", "In 0.93 2.03 1.62", "P -1.53 1.08 -2.66", "In -1.55 -1.48 -2.69", "In 0.88 1.96 -2.69", "In -2.77 1.96 -0.58", "P 2.11 1.08 3.65", "P -0.32 -2.35 3.65", "P 3.32 -2.35 1.55", "In 2.09 -1.48 3.61"]}}, "run_times": ["r²SCAN relaxation of the host alone in the dipole's cell, with a search for lower electronic states, in our DFT code (576 atoms): 53 s on one H100.", "a search of a defect's sites and shapes, with the learned potential PET-MAD, 2 runs (576 atoms): 321 to 390 s each on 16 vCPUs (Intel Xeon).", "r²SCAN relaxation of the defect in the dipole's cell, with a search for lower electronic states, in our DFT code, 20 runs (577 atoms): 69 to 178 s each on one H100.", "relaxations with a learned potential, and not DFT, 12 runs (577 atoms): 5 to 29 s each on one shared H100.", "r²SCAN relaxation of the host after the guest has left, in the dipole's cell, with a search for lower electronic states, in our DFT code (576 atoms): 72 s on one H100.", "HSE06 single point of the defect in the dipole's cell, with a search for lower electronic states, in our DFT code, 3 runs (577 atoms): 142 s each on one H100.", "HSE06 single point of the host alone in the dipole's cell, with a search for lower electronic states, in our DFT code (576 atoms): 116 s on one H100.", "r²SCAN relaxation of carriers that the clean core traps, in the dipole's cell, with a search for lower electronic states, in our DFT code, 2 runs (576 atoms): 49 to 128 s each on one H200.", "HSE06 single point of carriers that the clean core traps, in the dipole's cell, with a search for lower electronic states, in our DFT code (576 atoms): 108 s on one H200.", "dielectric-dependent r²SCAN hybrid single point of the defect in the dipole's cell, with a search for lower electronic states, in our DFT code (577 atoms): 178 s on one H100.", "dielectric-dependent r²SCAN hybrid single point of the host alone in the dipole's cell, with a search for lower electronic states, in our DFT code (576 atoms): 146 s on one H200.", "r²SCAN relaxation of the host alone in the perfect supercell, with a search for lower electronic states, in our DFT code (576 atoms): 46 s on one H100.", "r²SCAN relaxation of the defect in the perfect supercell, with a search for lower electronic states, in our DFT code, 7 runs (577 atoms): 66 to 73 s each on one H100.", "HSE06 single point of the defect in the perfect supercell, with a search for lower electronic states, in our DFT code (577 atoms): 141 s on one H100.", "HSE06 single point of the host alone in the perfect supercell, with a search for lower electronic states, in our DFT code (576 atoms): 111 s on one H200.", "dielectric-dependent r²SCAN hybrid single point of the defect in the perfect supercell, with a search for lower electronic states, in our DFT code (577 atoms): 178 s on one H100.", "dielectric-dependent r²SCAN hybrid single point of the host alone in the perfect supercell, with a search for lower electronic states, in our DFT code (576 atoms): 148 s on one H200."]}